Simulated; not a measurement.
{"formula": "Sr2VO3(PO4)", "space_group": "Cm", "property": "large polarons", "method": {"name": "r²SCAN, by Fröhlich's model and Feynman's solution of it, from the band masses, the Born charges and the vibrations at Γ", "program": "dft", "known_error": "In our tests on six simple semiconductors and halides, the electrons' coupling lay within 20% of the value that follows from measurements in five (listed by Devreese, arXiv:cond-mat/0004497) and was half of it in CuCl (whose measured phonon we took from memory), and holes, edges of d or f bands and compounds of Pb, Bi or Po weren't tested."}, "notes": ["Masses are in electron masses, at the polar phonons' energy from each band edge, and α is the Fröhlich coupling. The model leaves out short-range forces, which can trap a carrier whatever its α.", "Here k is in the reciprocal vectors of the cell that is given.", "The remaining notes are on the crystal's structure and ground state.", "In our tests on thirteen oxides of pentavalent V, the gap in r²SCAN was from 13% narrower than the measured one to 30% wider, and more often wider."], "caution": "Some of these results are doubtful; see the notes after them.", "values": {"electron_frohlich_coupling": null, "electron_polaron_binding_meV": null, "electron_polaron_mass_m_e": null, "hole_frohlich_coupling": 8.85, "hole_polaron_binding_meV": null, "hole_polaron_mass_m_e": null, "mean_longitudinal_polar_phonon_meV": 53}, "structure": {"cell": {"a": 7.415, "b": 9.676, "c": 4.862, "beta": 100.67}, "sites": [["Sr", "4b", 0, 0.1964, 0], ["V", "2a", 0.2993, 0, 0.5773], ["P", "2a", 0.7253, 0, 0.412], ["O", "2a", 0.1497, 0, 0.2742], ["O", "2a", 0.5287, 0, 0.5021], ["O", "2a", 0.8671, 0, 0.6824], ["O", "4b", 0.2346, 0.3686, 0.2395], ["O", "4b", 0.267, 0.1428, 0.7602]], "relaxed_in": "r²SCAN", "starting_structure": "a calculated one from the Open Quantum Materials Database"}, "ground_state": {"method": "r²SCAN", "program": "dft", "energy_above_hull_meV_per_atom": 37, "magnetic_order": "none"}, "notes_on_the_results": {"notes": ["ε∞ is 2.94 and ε₀ is 7.68, and 1/ε∞ − 1/ε₀, as a mean over directions, is 0.210. The longitudinal polar modes that screen most lie between 22 and 138 meV. One mean stands for them only roughly.", "Electrons, at the zone-boundary point k = (0, 1, 0.5): the conductivity mass is 4.8, and α uses ⟨√m⟩² = 5.7. Summed over the polar modes, α is 8.62, and with a mean phonon of 54 meV the length √(ħ/2mω) is 3.5 Å. The polaron is bound by 578 meV, and its mass is 490. With the band's anisotropy, the coupling is taken to add to the polaron's mass as α = 9.85 would in a round band. By direction and band, the masses run from about 2.7 to 15 or more, so one mass stands for them only roughly. The polaron's binding and mass are unsure, since so strongly coupled a carrier may well trap itself and hop, which a large polaron's model doesn't describe. None of these numbers for the electrons counts as a value, since in r²SCAN another valley at a point near k = (0.3, 0, −0.17), or a flat stretch of the band, lies within 0.05 eV of their edge, and the model leaves that out.", "Holes, at the zone-boundary point k = (0, 0, 0.5): the conductivity mass is 5.6, and α uses ⟨√m⟩² = 6.2. Summed over the polar modes, α is 8.85, and with a mean phonon of 54 meV the length √(ħ/2mω) is 3.4 Å. The polaron is bound by 606 meV, and its mass is 700. With the band's anisotropy, the coupling is taken to add to the polaron's mass as α = 10.22 would in a round band. By direction and band, the masses run from about 4.0 to 15 or more, so one mass stands for them only roughly. The polaron's binding and mass count as no value, since so strongly coupled a carrier may well trap itself and hop, which a large polaron's model doesn't describe. Another valley at the zone-boundary point k = (0, 1, 0.5), 0.06 eV further from the gap, is left out."]}, "run_times": {"this_property": ["r²SCAN DFPT Γ-point phonons, permittivity and Born charges with their ground state (11 atoms, 48 k-points, further k-points of its own for the field's response): 47 s on 16 vCPUs (Intel Xeon).", "r²SCAN single point with band energies, 6 runs (11 atoms, 48 k-points): from 10 s (bands at 10 k-points) to 45 s (bands at 105 k-points) on 4 vCPUs (Intel Xeon), summing to 2.2 min.", "Together these used 21 vCPU-minutes."]}}